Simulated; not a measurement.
{"formula": "Y6CoAu2", "space_group": "P2_1/c", "property": "relaxed structure and formation energy", "method": {"name": "r²SCAN", "program": "our DFT code", "known_error": "On alloys and other crystals with few anions or none in our tests, it missed measured formation enthalpies by 0.05 eV per atom and volumes by 1.5% on average. Its competing phases and elements may have used any of our builds. Put on one zero, their energies agreed within 0.13 meV per atom in nine of ten, but about one magnetic run in fifty ended in another state."}, "notes": ["A learned potential took the relaxation's first steps, and DFT finished it. No distortion of lower symmetry was looked for, except any that an order of spins or orbitals brings, so the crystal may be unstable against one.", "The values with spin–orbit coupling rest on a further run, with no atom moved. All the others leave it out. In our tests on six compounds, our DFT code and VASP differed by 0.01 eV per atom on average in the coupling's effect on the formation energy.", "The hull is built from a list of measured and predicted phases of these elements, in the same method. Most of those were relaxed by a learned potential and then loosely by DFT, which in a few left the potential's cell as it was.", "In our tests the cohesive energies of 22 transition metals missed by 0.4 eV per atom on average, and a compound carries its elements' errors in proportion.", "The states at the Fermi level are averaged over about 0.1 eV.", "A label such as Y1 counts that element's sites, in the structure's order.", "The formation energy is relative to hcp Y (ferromagnetic in r²SCAN, unlike the real metal; the moments lower that metal by about 40 meV per Y atom), ferromagnetic fcc Co (lower in r²SCAN than its usual form) and fcc Au.", "Our list of phases has no other structure of this formula, so none was compared.", "r²SCAN puts the magnetic metals Cr, Fe and Co too low in energy beside many of their compounds, so one that has been made can seem unstable, most of all where that element is among its competing phases. In our tests, the formation energies of CoSb, Co₂P, Zr₂Co, HfCo₂, FeGe, FeSi and Cr₃Si lay about 0.1 to 0.2 eV per atom above measured ones, but those of Pt's alloys with Cr or Fe (CrPt₃, FePt, FePt₃ and Fe₃Pt) lay about as far below."], "values": {"formation_energy_eV_per_atom": -0.421, "energy_above_hull_meV_per_atom": 78, "cohesive_energy_eV_per_atom": 4.45, "band_gap_eV": 0.0, "states_at_fermi_level_per_eV_per_atom": 0.97, "unenhanced_sommerfeld_coefficient_mJ_per_K2_per_mol_of_atoms": 2.28, "density_g_per_cm3": 6.74, "volume_Å3_per_atom": 26.99, "magnetic_order": "none", "formation_energy_with_spin_orbit_eV_per_atom": -0.443, "band_gap_with_spin_orbit_eV": 0.0, "states_at_fermi_level_with_spin_orbit_per_eV_per_atom": 0.94, "dimensions_of_bonding": 3, "is_polar": false, "nearest_neighbours_Å": {"Y–Co": 2.62, "Y–Au": 2.93}, "neighbours": {"Y1": "1 Co at 2.62 Å, 3 Au (1 at 3.00, 1 at 3.01 and 1 at 3.39 Å) and 10 Y at 3.68 to 3.87 Å", "Y2": "1 Co at 2.63 Å, 3 Au (1 at 2.93, 1 at 3.08 and 1 at 3.56 Å) and 10 Y at 3.65 to 3.87 Å", "Y3": "1 Co at 2.66 Å, 2 Au at 2.94 and 2.96 Å and 8 Y at 3.65 to 3.83 Å", "Co": "6 Y (2 at 2.62, 2 at 2.63 and 2 at 2.66 Å) [octahedron]", "Au": "8 Y at 2.93 to 3.56 Å"}, "shortest_distances_of_other_pairs_Å": {"Co–Au": 3.76}, "lowest_mixture_of_other_formulas": [{"formula": "Y2Au", "space_group": "Pnma", "share_of_atoms": 0.667, "formation_energy_eV_per_atom": -0.709, "structure_is_from": "the Materials Project"}, {"formula": "YCo", "space_group": "R-3m", "share_of_atoms": 0.222, "formation_energy_eV_per_atom": -0.116, "structure_is_from": "the Materials Project"}, {"formula": "Y", "share_of_atoms": 0.111}], "energy_above_that_mixture_meV_per_atom": 78}, "structure": {"cell": {"a": 6.704, "b": 7.311, "c": 11.781, "beta": 122.71}, "sites": [["Y", "4e", 0.1193, 0.1896, 0.4405], ["Y", "4e", 0.2667, 0.6794, 0.4369], ["Y", "4e", 0.3809, 0.0256, 0.2488], ["Co", "2a", 0, 0, 0], ["Au", "4e", 0.1973, 0.1081, 0.745]], "relaxed_in": "r²SCAN", "before_relaxation": {"source": "a calculated one from the Alexandria database", "space_group": "P2_1/c", "cell": {"a": 6.701, "b": 7.352, "c": 11.793, "beta": 122.74}, "sites": [["Y", "4e", 0.1215, 0.1881, 0.4428], ["Y", "4e", 0.2708, 0.681, 0.4389], ["Y", "4e", 0.3798, 0.0226, 0.2502], ["Co", "2a", 0, 0, 0], ["Au", "4e", 0.1958, 0.1088, 0.7456]]}}, "notes_on_the_results": {"notes": ["No lower state came from starting with parallel or opposed spins."]}, "run_times": {"relaxation_and_ground_state": ["The learned potential PET-OMat, first guess at the structure, which DFT may not use (18 atoms): 9 s on 4 vCPUs (AMD EPYC).", "Our DFT code, r²SCAN single point (18 atoms, 24 k-points, spin-polarised): 3.0 min on 4 vCPUs (Intel Xeon).", "Our DFT code, r²SCAN single point, 13 runs (18 atoms): from 20 s (96 k-points, light settings) to 2.2 min (96 k-points, spin-polarised, light settings) on 16 vCPUs, summing to 17 min.", "Our DFT code, r²SCAN relaxation (18 atoms, 90 k-points, 7 steps): 57 s on 16 vCPUs (Intel Xeon).", "Our DFT code, r²SCAN single point with band energies (18 atoms, 96 k-points, bands at 162 k-points): 42 s on 16 vCPUs (Intel Xeon).", "Our DFT code, r²SCAN single point with density of states (18 atoms, 40 k-points, 320-point k-mesh for the density of states): 29 s on 16 vCPUs (Intel Xeon).", "Our DFT code, r²SCAN+SOC single point with density of states (18 atoms, 40 k-points, 320-point k-mesh for the density of states): 85 s on 16 vCPUs (Intel Xeon).", "Together these used 5.6 vCPU-hours."]}}